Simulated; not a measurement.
{"formula": "Sr2HfO4", "space_group": "I4/mmm", "property": "point defect", "of": {"defect": "O vacancy", "site": ["O", "4e", 0, 0, 0.1643]}, "method": {"name": "HSE06 supercell at one k-point, with the atoms held where r²SCAN left them after a search in PBEsol, and corrected for its size", "program": "VASP 6.6.1, with our DFT code for the band gap and the permittivities, and pydefect 0.10.1 for the correction", "known_error": "Seven anion vacancies' levels were 0.5 eV from measured ones on average."}, "notes": ["VASP then ran HSE06 on three of the defect's structures and on the perfect cell, with the atoms held. Those are the states that were stable in r²SCAN or might become so, and the hybrid hasn't tested any other charge. The valence-band top is the perfect cell's highest level, moved by r²SCAN's step from its k-point to the true top, and the gap of 5.3 eV is HSE06's by our DFT code. These values leave out spin–orbit coupling, which hardly changes the ground state's gap.", "The remaining notes are on the crystal's structure and ground state.", "The gap in r²SCAN is typically 20 to 30% too narrow, by our tests."], "caution": "Some of these results are doubtful; see the notes after them.", "structure": {"cell": {"a": 4.09, "c": 12.745}, "sites": [["Sr", "4e", 0, 0, 0.3526], ["Hf", "2a", 0, 0, 0], ["O", "4c", 0, 0.5, 0], ["O", "4e", 0, 0, 0.1643]], "relaxed_in": "r²SCAN", "starting_structure": "a calculated one from the Materials Project"}, "values": {"host_band_gap_eV": 5.27, "stable_charges": [2, 1, 0], "further_charges_may_be_stable": true, "transition_levels": [{"charges": "+2/+1", "above_valence_band_eV": 3.32, "below_conduction_band_eV": 1.94}, {"charges": "+1/0", "above_valence_band_eV": 4.0, "below_conduction_band_eV": 1.26}]}, "ground_state": {"method": "r²SCAN", "program": "our DFT code", "energy_above_hull_meV_per_atom": 25, "magnetic_order": "none"}, "notes_on_the_results": {"notes": ["The perfect crystal gains by a distortion that a defect or a carrier set off in another calculation, so it is probably unstable at 0 K, and these numbers are for the undistorted form.", "Charges from +2 to 0 were calculated, in a supercell of 63 atoms whose images lie 10.8 Å apart. There, at one mean-value k-point, away from Γ, VASP relaxed eight defect structures with PBEsol, and then, with r²SCAN, the best at each charge that the defect held. A relaxation stops, often at its first step in the second functional, once it is predicted to gain under 4 meV more in the first or 8 meV in the second, and that gain is counted. One that runs out of steps may have up to 50 meV left. The size correction (after Kumagai and Oba) uses a static permittivity of 16 to 92 by axis. Of two sites it is on the one that is lowest at a charge of +2, by 0.80 eV in PBEsol. Its other charges were started only there, and on another site its levels may differ.", "As the Fermi level rises through the gap, the defect's charge goes from +2 to +1, then 0. (+2/+1) lies 3.32 eV above the valence-band top and 1.94 eV below the conduction-band bottom. (+1/0) lies 4.00 eV above the valence-band top and 1.26 eV below the conduction-band bottom. No negative state was found to be stable in the gap.", "Counting from the valence-band top, the study from r²SCAN's energies, in the same gap, has (+2/+1) at 3.27 eV; (+1/0) at 4.07 eV.", "At a charge of +2, its nearest Hf (at first 2.09 Å away) moves about 0.05 Å outwards, and its nearest Sr (at first 2.40 Å away) moves about 0.2 Å outwards. At a charge of +1, with one unpaired electron and 43% of the atoms' spin on one Hf and one Sr, its nearest Hf (at first 2.09 Å away) moves by under 0.05 Å on average, and its nearest Sr (at first 2.40 Å away) moves about 0.05 Å outwards. At a charge of 0, its nearest Hf (at first 2.09 Å away) moves about 0.05 Å inwards, and its nearest Sr (at first 2.40 Å away) moves about 0.05 Å outwards.", "No run was made at a negative charge, since the search stops where PBEsol shows no level of the defect's own for more electrons, so such a state isn't ruled out.", "HSE06 often makes so wide a gap too narrow, by a few tenths of an eV or, in the widest, by over 2 eV, so levels may lie further from one edge or both than is given, and one just inside the true gap may be missed.", "The remaining notes are on the crystal's structure and ground state.", "Another structure of this formula, one from the Materials Project in space group P4_2/ncm, lies 13 meV per atom below the crystal."]}, "run_times": {"this_property": ["Our DFT code, r²SCAN single point (7 atoms, 100 k-points): 8 s on 4 vCPUs (AMD EPYC).", "Our DFT code, HSE06 single point with band energies (7 atoms, 75 k-points, bands at 3 k-points): 24 s on 16 vCPUs (AMD EPYC).", "Our DFT code, r²SCAN single point with band energies (7 atoms, 243 k-points, bands at 4 k-points): 8 s on 4 vCPUs (AMD EPYC).", "Our DFT code, r²SCAN DFPT Γ-point phonons, permittivity and Born charges with their ground state (7 atoms, 100 k-points, further k-points of its own for the field's response): 38 s on 4 vCPUs (AMD EPYC).", "pydefect, finite-size charge corrections, 9 runs: 2 to 5 s each on 4 vCPUs (Intel Xeon), summing to 25 s.", "Its runs, timed or not, include those on the perfect crystal, and the semilocal search for the defect's structures."]}}